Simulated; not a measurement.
{"formula": "La6Sb2PSe3", "space_group": "C2/m", "property": "plasma frequency and Fermi velocity", "method": {"name": "r²SCAN+rVV10", "program": "The DFT code and BoltzTraP2 26.3.1", "known_error": "In our tests on 28 metals, its plasma frequencies missed the measured ones by 13% in the median and were mostly too high, most of all in the magnets Fe and FeSn, at 1.7 and 2.6 times the measured."}, "notes": ["BoltzTraP2 interpolated the bands from 4057 irreducible k-points. The sums over the Fermi surface are at 300 K, without spin–orbit coupling. The plasma frequency is Drude's, unscreened. All electrons are taken to have one mean free path λ, which isn't calculated. Correlations that make electrons heavier are left out."], "values": {"plasma_frequency_eV": 3.05, "rms_fermi_velocity_1e5_m_per_s": 5.21, "resistivity_times_mean_free_path_1e-16_ohm_m2": 29.1, "lowest_plasma_frequency_eV": 2.69, "highest_plasma_frequency_eV": 3.38, "resistivity_times_mean_free_path_along_best_axis_1e-16_ohm_m2": 24.5, "resistivity_times_mean_free_path_along_worst_axis_1e-16_ohm_m2": 35.5}, "structure": {"cell": {"a": 19.174, "b": 4.403, "c": 8.828, "beta": 102.9}, "sites": [["La", "4i", 0.1603, 0, 0.0733], ["La", "4i", 0.1632, 0, 0.5903], ["La", "4i", 0.4972, 0, 0.2331], ["Sb", "4i", 0.3335, 0, 0.6658], ["P", "2a", 0, 0, 0], ["Se", "2c", 0, 0, 0.5], ["Se", "4i", 0.3311, 0, 0.1646]], "relaxed_in": "r²SCAN+rVV10", "starting_structure": "a calculated one from the Alexandria database"}, "ground_state": {"method": "r²SCAN+rVV10", "program": "dft", "energy_above_hull_meV_per_atom": 25, "magnetic_order": "none"}, "notes_on_the_results": {"notes": ["The plasma frequency is 3.38 eV at 10° from a, 3.04 along b and 2.69 at 10° from the normal to the ab plane, with a root mean square of 3.05. On their own k-mesh, these sums have 0.40 states per eV and atom at the Fermi level.", "The resistivity times λ is 24.5 × 10⁻¹⁶ Ω m² at 9° from a, 29.3 along b and 35.5 at 9° from the normal to the ab plane, with a harmonic mean of 29.1."]}, "run_times": {"this_property": ["r²SCAN+rVV10 single point with band energies, 11 runs (12 atoms, 144 k-points): from 21 s (bands at 69 k-points) to 87 s (bands at 1,352 k-points) on 16 vCPUs (AMD EPYC), summing to 9.7 min.", "BoltzTraP2, band interpolation and Boltzmann transport, 4 runs (12 atoms, 5 bands): from 3 s (69 irreducible k-points) to 7 s (1,171 irreducible k-points) on 4 vCPUs (AMD EPYC), summing to 16 s.", "BoltzTraP2, band interpolation and Boltzmann transport (12 atoms, 5 bands, 4,057 irreducible k-points): 42 s on 32 vCPUs (AMD EPYC).", "Together these used 3.0 vCPU-hours."]}}